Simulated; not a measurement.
{"formula": "C24H24FeN6O2S2", "space_group": "P-1", "property": "effective masses", "method": {"name": "r²SCAN+rVV10 without spin–orbit coupling or phonons, as the bare bands' conductivity masses, averaged over each edge's carriers at 300 K", "program": "The DFT code and BoltzTraP2 26.3.1"}, "notes": ["A carrier's mass is the harmonic mean over directions.", "The distance to the next band is the least at one k-point, among the states within 0.1 eV of the edge.", "A density-of-states mass is that of one band with both spins which would hold as many carriers.", "The moments are held in their order, which a real crystal may have lost at 300 K. Another order, even of nearly the same energy, can halve or double a heavy mass.", "Values are capped at 50 mₑ. A heavier mass is only rough, and the interpolation's noise can make it far too light.", "Coordinates of k are in the reciprocal axes of the conventional cell.", "The remaining notes are on the crystal's structure and ground state.", "Without a U, the gap in r²SCAN+rVV10 of a compound with moments on an open d shell can be several times too narrow.", "r²SCAN+rVV10 can choose the wrong magnetic order, or give one to a crystal that really has none."], "caution": "Some of these results are doubtful; see the notes after them.", "values": {"electron_mass_mₑ": 3.7, "electron_masses_by_direction_mₑ": {"at 3° from c": 1.7, "at 3° from a": 5.5, "at 2° from the normal to the ac plane": 36}, "electron_density_of_states_mass_mₑ": 3.4, "effective_density_of_conduction_states_at_300_K_per_cm3": 1.6e+20, "conduction_bottom_at": "zone-boundary point k = (0.5, 0, −0.5)", "distance_to_the_next_conduction_band_of_its_spin_eV": 0.09, "distance_to_the_conduction_bottom_of_the_other_spin_eV": 0.03, "hole_mass_mₑ": "over 50", "hole_masses_by_direction_mₑ": {"at 3° from [011]": 46, "at 11° from [11−1]": "over 50", "at 26° from [101]": "over 50"}, "hole_density_of_states_mass_mₑ": 12, "effective_density_of_valence_states_at_300_K_per_cm3": 9.8e+20, "valence_top_at": "zone-boundary point k = (0.5, 0, −0.5)", "distance_to_the_next_valence_band_of_its_spin_eV": 1.91, "distance_to_the_valence_top_of_the_other_spin_eV": 1.39}, "structure": {"cell": {"a": 7.671, "b": 8.907, "c": 9.193, "alpha": 100.9, "beta": 94.89, "gamma": 110.02}, "sites": [["N", "2i", 0.0824, 0.3819, 0.7696], ["N", "2i", 0.1752, 0.2334, 0.1633], ["N", "2i", 0.198, 0.0433, 0.8576], ["H", "2i", 0.0366, 0.7691, 0.1529], ["H", "2i", 0.0664, 0.1728, 0.3496], ["H", "2i", 0.0539, 0.2206, 0.5706], ["H", "2i", 0.1236, 0.5608, 0.9628], ["H", "2i", 0.299, 0.7919, 0.8546], ["H", "2i", 0.2958, 0.3154, -0.0119], ["H", "2i", 0.3279, 0.8276, 0.2402], ["H", "2i", 0.3573, 0.7336, 0.5943], ["H", "2i", 0.3372, 0.0323, 0.2602], ["H", "2i", 0.4022, 0.9347, 0.0983], ["H", "2i", 0.436, 0.6755, 0.4022], ["H", "2i", 0.4686, 0.6039, 0.1377], ["Fe", "1a", 0, 0, 0], ["C", "2i", 0.113, 0.3492, 0.6282], ["C", "2i", 0.1504, 0.538, 0.8483], ["C", "2i", 0.1571, 0.2724, 0.3079], ["C", "2i", 0.2137, 0.4701, 0.5575], ["C", "2i", 0.2505, 0.6669, 0.7885], ["C", "2i", 0.2384, 0.0392, 0.7361], ["C", "2i", 0.2444, 0.4302, 0.4008], ["C", "2i", 0.2823, 0.6325, 0.642], ["C", "2i", 0.2856, 0.3522, 0.1052], ["C", "2i", 0.3059, 0.9155, 0.1797], ["C", "2i", 0.3599, 0.5511, 0.3374], ["C", "2i", 0.3801, 0.5113, 0.1886], ["O", "2i", 0.1173, 0.8536, 0.1026], ["S", "2i", 0.2915, 0.0269, 0.5688]], "relaxed_in": "r²SCAN+rVV10", "starting_structure": "a measured one from the Crystallography Open Database"}, "ground_state": {"method": "r²SCAN+rVV10", "program": "dft", "energy_above_hull_meV_per_atom": 222, "magnetic_order": "ferromagnetic", "kind_of_order_is_decided_in_this_method": false}, "notes_on_the_results": {"notes": ["Holes, whose edge lies at the zone-boundary point k = (0.5, 0, −0.5): 45.6 mₑ at 3° from [011], 92 at 11° from [11−1] and 290 at 26° from [101], with a harmonic mean of 83. Their density-of-states mass, that of one band with both spins which would hold as many carriers as all their valleys do, is 11.5 mₑ. At the edge's own wavevector, the next band of its spin lies 2.05 eV lower. Among the states within 0.1 eV of the edge, that vertical distance falls to about 1.91 eV. The other spin's edge lies about 1.39 eV lower.", "The gap of these bands, 0.77 eV, is well under HSE06's, 2.22, but HSE06 can overstate the gaps of such compounds, so either may be the nearer.", "The remaining notes are on the crystal's structure and ground state.", "Its volume ends 8% smaller and its cell's a ends 8% shorter than in the measured structure from which it began. The calculation leaves out thermal and zero-point expansion.", "The magnetic order is undecided, since the lowest states are too close to rank with confidence. The spins lie 7.7 Å or more apart and hardly couple, so they would be paramagnetic at all but the lowest temperatures."], "on_the_method": {"known_error": "We have no test on magnets or on crystals of molecules or on bands as narrow as its electrons' and holes', whose masses depend strongly on the functional, and whose real carriers often hop as small polarons."}}, "run_times": {"this_property": ["r²SCAN+rVV10 single point with band energies, 6 runs (59 atoms, 80 k-points, spin-polarised): from 93 s (bands at 295 k-points) to 3.5 min (bands at 320 k-points) on 16 vCPUs, summing to 16 min.", "BoltzTraP2, band interpolation and Boltzmann transport (59 atoms, 7 bands, 395 irreducible k-points): 5 s on 4 vCPUs (AMD EPYC).", "Together these used 4.3 vCPU-hours."]}}